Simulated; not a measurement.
{"formula": "LaCdTl", "space_group": "P6_3/mmc", "property": "Bader charges", "method": {"name": "r²SCAN, with Bader's analysis of the density", "program": "our DFT code", "known_error": "In our tests on over 100 crystals, our DFT code's and VASP's mean charges of an element differed by 0.01 e in the median, and by about 0.3 e at most, in perchlorates, where our DFT code's match a calculation with all the electrons."}, "notes": ["A Bader charge is not an oxidation state: in a salt it's usually smaller, and in an alloy it also counts how the atoms share the space.", "Our own script averages the atoms' charges, and gives any maximum of the density on a bond between two like atoms of a non-metal or metalloid to those atoms.", "Electrons between the atoms, as in an electride, count as an atom's unless the density has a maximum there.", "The values leave out spin–orbit coupling.", "The remaining notes are on the crystal's structure and ground state.", "A real form can lie above another if it is made at high pressure or temperature. DFT can also misrank two forms, as r²SCAN puts rutile above anatase, and hcp Co above bcc."], "caution": "The crystal's structure or ground state is in some doubt; see the notes after the results.", "values": {"mean_charges_e": {"La": 1.38, "Cd": -0.36, "Tl": -1.01}, "mean_basin_volumes_Å3": {"La": 25.5, "Cd": 26.2, "Tl": 33.2}}, "structure": {"cell": {"a": 5.012, "c": 7.811}, "sites": [["La", "2a", 0, 0, 0], ["Cd", "2c", "1/3", "2/3", 0.25], ["Tl", "2d", "1/3", "2/3", 0.75]], "relaxed_in": "r²SCAN", "starting_structure": "a calculated one from the Materials Project"}, "ground_state": {"method": "r²SCAN", "program": "our DFT code", "energy_above_hull_meV_per_atom": 57, "magnetic_order": "ferromagnetic"}, "notes_on_the_results": {"notes": ["The remaining notes are on the crystal's structure and ground state.", "The crystal lies 57 meV per atom above another structure of this formula, one from OQMD in space group P6_3mc.", "DFT often gives a metal weak moments that the real one lacks, so this one's may not be real."]}, "run_times": {"this_property": ["Our DFT code, r²SCAN single point with Bader charges (6 atoms, 700 k-points, spin-polarised): 52 s on 4 vCPUs (AMD EPYC)."]}}